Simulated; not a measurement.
{"fragment": "(CH3)3CNH", "formula": "C4H10N", "covered_by": "Al*, 24 in the cell, or 17.2 a nm²", "face": "Al₃Ta(110)", "about": "Part of a network of reactions for the thermal atomic layer deposition of Al3Ta on itself. The slab was cut from the crystal at rev-vdW-DF2's lattice (a = 3.846, c = 8.550 Å), and is 8.1 Å thick, with its lowest 57% of atoms held and Al outermost. In rev-vdW-DF2 it had the lowest surface energy of 23 endings of 9 low-index faces that aren't polar, each in its smallest cell, at chemical potentials midway between those of the film's equilibria with its two neighbouring solids. In rev-vdW-DF2's tests of this slab with Cl, CO and an adatom, a finer k-mesh than the energies' moved an energy of adsorption by up to 0.01 eV (0.7%), a wider cell (where the site was the same) by 0.01 eV (0.6%), and more held layers by 0.04 eV (2.3%), where the percentages are of those energies' mean size.", "method": "Plane-wave PAW DFT in our DFT code. rev-vdW-DF2 made the structures and vibrations, from starts that learned potentials proposed, and r²SCAN+rVV10, optB88-vdW and RPBE are single points on those structures. optB88-vdW is close kin to rev-vdW-DF2, so their agreement shows little. RPBE has no dispersion, so it binds large fragments too weakly, to the slab and to each other. A star marks what is adsorbed. Energies are electronic, with no zero-point energy unless they say so. PET-MAD ran with D3 dispersion. The slab is Al66Ta18, with its lowest 48 atoms held, in a cell of 1.40 nm² by 27.5 Å, with a dipole correction. Its k-mesh is 2×2 shifted for structures and 3×3 for energies, which are extrapolated from a Gaussian smearing of 0.2 eV. Each energy had a search for lower electronic states. rev-vdW-DF2's also tested for a magnet, and the other methods have spin only where it found one. In a bond or a structure the slab's atoms are marked (s) and the layer's (l), and z is from the slab's highest atom under the layer alone. Atoms count as bonded within 1.22 times the sum of their covalent radii plus 0.1 Å, and hollows of different stacking aren't told apart. Wavenumbers are with the slab held still, so by the reduced mass the stretch of a bond to one of its atoms is too low, by up to about half where that atom is much the lighter. The layer is held still too, so the stretch of a heavy atom's bond to one of its light atoms can be several times too low. The layer serves as the surface. Its atoms stay near their places in the lowest arrangement found in which all touch the slab, and none of the slab's moves by over about 1.8 Å. Each energy is taken against that layer alone. Whatever the equation names is added to the whole layer. Whether such a layer would form, or last at a process's temperature, isn't tested here.", "the_layer_alone_in_rev-vdW-DF2": {"copies_by_their_bonds": {"Al to 1 Al": 12, "Al to 5 Al": 6, "Al to 4 Al and 1 Ta": 6}, "contacts_of_bonding_length_between_copies": {"Al–Al": 72}}, "known_errors": ["Against 9 binding energies of H, O and small molecules on Ru, Rh and Ir, derived from measurements, the mean absolute error was 0.33 eV (29% of the mean size) in rev-vdW-DF2, 0.49 (43%) in r²SCAN+rVV10, 0.33 (29%) in optB88-vdW and 0.29 (25%) in RPBE. In rev-vdW-DF2, all of them were too strong. RPBE's error is mostly that of NH₃ and two alkanes, which it binds too weakly or not at all. In rev-vdW-DF2, 7 differences between them of over 0.2 eV (0.61 on average) were 25% off, and 100% had the right sign. So rev-vdW-DF2 missed our pass mark (0.2 eV and 25%, with differences under 50% off and 85% right in sign). Trends between faces are barely tested. No measured case had a halogen, a precursor or a large ligand, or was on Mo or a compound.", "That check is of clean faces. Among spectators only two values were checked, water's binding among O on Ru and CO's barrier to burning among O on Rh (with 0.44 of a layer, against the measured 0.5), and the mean absolute error was 0.18 eV (20% of the mean size) in rev-vdW-DF2, 0.33 (37%) in r²SCAN+rVV10, 0.18 (21%) in optB88-vdW and 0.27 (30%) in RPBE. These are too few for a pass.", "A lower arrangement may exist. A fragment that is no step's reactant has seldom had such a start.", "Of 161 random states and tops on covered faces, a search twice as long from another seed found one lower by over 0.1 eV for 29 (18%), by 1.12 eV at most, and only a higher one for 25. It found one for 1 of the 2 that had none.", "In 14 random cases with no spin in the narrower cells, VASP's r²SCAN+rVV10 gave the saddles' heights over their two ends within 0.008 eV of this program's on average (1.0% of their mean size), and 0.04 eV at worst."], "search": "The learned potential PET-MAD relaxed 112 starts, and then 96 changes to the lowest. Another learned potential relaxed the lowest again, with more starts. DFT relaxed 3 of the proposed structures.", "reaction": "4 CH4(g) + NH3(g) → (CH3)3CNH* + 4.5 H2(g)", "its_energy_eV": {"covered": {"rev-vdW-DF2": 1.19, "r²SCAN+rVV10": 1.38, "optB88-vdW": 1.09, "RPBE": 2.83, "range": "1.74 eV, 107% of their mean size (0.29 eV without RPBE)", "signs": "agree"}, "clean": {"rev-vdW-DF2": 1.26, "r²SCAN+rVV10": 1.57, "optB88-vdW": 1.15, "RPBE": 2.79}}, "rise_from_the_clean_face_eV": {"rev-vdW-DF2": -0.07, "r²SCAN+rVV10": -0.18, "optB88-vdW": -0.06, "RPBE": 0.05, "range": "0.23 eV, of values near zero (0.12 eV without RPBE)", "signs": "differ, but only by RPBE's"}, "in_rev-vdW-DF2": {"bonded": "N to 2 Al", "bonded_on_the_clean_face": "N to 2 Al", "bonds_to_the_slab_Å": {"N14–Al(l)": [1.99, 1.99]}, "own_bonds_Å": {"C1–C5": 1.53, "C5–C6": 1.53, "C5–C10": 1.53, "C5–N14": 1.52}, "bader_charge_e": -0.94, "bader_charges_e": {"C1": 0.01, "C5": 0.31, "C6": 0.01, "C10": 0.01, "N14": -1.57}, "work_function_eV": {"the_layer_alone": 4.35, "with_it": 3.8}, "wavenumbers_cm-1": "52 59 77 156 214 221 233 283 287 365 369 450 524 531 742 862 867 903 914 934 1005 1019 1153 1168 1214 1319 1352 1352 1381 1418 1421 1425 1445 1452 1456 2916 2924 2931 2975 2991 2992 3005 3006 3013 3187", "structure_Å": "C1 0.00 0.00 6.15; H2 0.91 0.38 5.66; H3 0.02 0.31 7.20; H4 0.03 -1.10 6.12; C5 -1.26 0.53 5.45; C6 -2.51 -0.01 6.15; H7 -2.53 0.31 7.20; H8 -2.53 -1.11 6.12; H9 -3.42 0.37 5.66; C10 -1.26 2.06 5.45; H11 -2.15 2.46 4.95; H12 -0.37 2.46 4.94; H13 -1.26 2.44 6.49; N14 -1.26 0.04 4.02; H15 -1.26 -0.99 4.08; Al(l) -2.73 0.48 2.75; Al(l) 0.21 0.48 2.75"}, "run_times": ["a search for a fragment's layers with the learned potential PET-MAD (114 atoms): 2,377 s on 16 vCPUs (AMD EPYC).", "anneals by molecular dynamics, and relaxations with a learned potential, and not DFT (108 atoms): 143 s on one shared H100.", "relaxations with a learned potential, and not DFT, 2 runs (108 to 123 atoms): 1 to 24 s each on one shared H100.", "rev-vdW-DF2 relaxation of a slab in our DFT code, 5 runs (108 to 123 atoms): 56 to 201 s each on 16 vCPUs (AMD EPYC, Intel Xeon).", "rev-vdW-DF2 single point on a slab in our DFT code, with a search for lower electronic states, 4 runs (108 to 123 atoms): 64 to 701 s each on 16 vCPUs (AMD EPYC, Intel Xeon).", "a search for a fragment's poses with the learned potential PET-MAD (123 atoms): 1,413 s on 16 vCPUs (Intel Xeon).", "r²SCAN+rVV10 single point on a slab in our DFT code, with a search for lower electronic states, 2 runs (108 to 123 atoms): 146 to 261 s each on 16 vCPUs (AMD EPYC, Intel Xeon).", "optB88-vdW single point on a slab in our DFT code, with a search for lower electronic states, 2 runs (108 to 123 atoms): 74 to 97 s each on 16 vCPUs (Intel Xeon).", "RPBE single point on a slab in our DFT code, with a search for lower electronic states, 2 runs (108 to 123 atoms): 95 to 96 s each on 16 vCPUs (Intel Xeon).", "rev-vdW-DF2 force constants of an adsorbate by finite differences in our DFT code, 3 runs (123 atoms): 439 to 1,648 s each on 16 vCPUs (AMD EPYC, Intel Xeon)."]}